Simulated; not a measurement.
{"formula": "CeCd", "space_group": "P4/mmm", "property": "Bader charges", "method": {"name": "r²SCAN, with Bader's analysis of the density", "program": "our DFT code", "known_error": "In our tests on over 100 crystals, our DFT code's and VASP's mean charges of an element differed by 0.01 e in the median, and by about 0.3 e at most, in perchlorates, where our DFT code's match a calculation with all the electrons."}, "notes": ["A Bader charge is not an oxidation state: in a salt it's usually smaller, and in an alloy it also counts how the atoms share the space.", "Our own script averages the atoms' charges, and gives any maximum of the density on a bond between two like atoms of a non-metal or metalloid to those atoms.", "Electrons between the atoms, as in an electride, count as an atom's unless the density has a maximum there.", "The remaining notes are on the crystal's structure and ground state.", "r²SCAN leaves the 4f electron of trivalent Ce at the Fermi level, which can make an insulator a metal. A partly filled 4f shell has several states in r²SCAN, and a calculation can end in one that is up to 0.1 eV per atom above the lowest.", "r²SCAN can give a metal moments that are too large, or that the real one lacks, and can choose the wrong order."], "structure": {"cell": {"a": 3.805, "c": 4.045}, "sites": [["Ce", "1a", 0, 0, 0], ["Cd", "1d", 0.5, 0.5, 0.5]], "relaxed_in": "r²SCAN", "starting_structure": "a measured one from the Crystallography Open Database"}, "values": {"mean_charges_e": {"Ce": 1.12, "Cd": -1.12}, "mean_basin_volumes_Å3": {"Ce": 26.1, "Cd": 32.5}}, "ground_state": {"method": "r²SCAN", "program": "our DFT code", "energy_above_hull_meV_per_atom": 12, "magnetic_order": "antiferromagnetic"}, "notes_on_the_results": {"notes": ["The remaining notes are on the crystal's structure and ground state.", "The crystal's relaxation began in space group Pm-3m with 2 atoms in the primitive cell, and didn't keep that symmetry."]}, "run_times": {"this_property": ["Our DFT code, r²SCAN single point with Bader charges (4 atoms, 1,728 k-points, spin-polarised): 76 s on 4 vCPUs (AMD EPYC)."]}}